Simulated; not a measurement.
{"formula": "Ta2Mn3Os", "space_group": "R-3m", "property": "Mössbauer parameters", "of": {"nucleus": "189Os"}, "method": {"name": "r²SCAN", "program": "dft", "known_error": "These runs use the DFT code's usual PAW data, as the ground state did."}, "notes": ["The parameters are for atoms at rest. Velocities are for the γ ray of 36.2 keV. The coupling is eQVzz, for the ground level's tabulated quadrupole moment Q of +860 mb (Stone, IAEA, INDC(NDS)-0833, 2021).", "The hyperfine field rests on the calculated magnetic order, leaves out its orbital and dipolar parts, which can be as large, and isn't given as a value. It has hardly been tested at this nucleus, and may be several times off.", "The isomer shift is against a source of ¹⁸⁹Ir, from the density at the nucleus by a straight line that is fitted to the measured shifts of 5 sites. So few sites, none of them in an alloy, make the known error itself unsure, and three of them are complex ions, which we calculated in salts of our own choice. We haven't compared this nucleus's calculated couplings with measured ones.", "Spin–orbit coupling is left out, which can move the gradients at and beside Ta and Os. In our tests it moved some heavy elements' by next to nothing, and Bi's in Bi₂Se₃ by over half.", "The gradients are those of the magnetic state, whose order, uneven filling of the orbitals or slight distortion can give a site a gradient or an asymmetry that the structure's symmetry forbids.", "The remaining notes are on the crystal's structure and ground state.", "r²SCAN can give a metal moments that are too large, or that the real one lacks, and can choose the wrong order."], "caution": "Some of these results are doubtful; see the notes after them.", "structure": {"cell": {"a": 4.977, "c": 12.084}, "sites": [["Ta", "6c", 0, 0, 0.3757], ["Mn", "9d", 0.5, 0, 0.5], ["Os", "3a", 0, 0, 0]], "relaxed_in": "r²SCAN", "starting_structure": "a calculated one from the Alexandria database"}, "values": {"sites": {"Os": {"isomer_shift_mm_per_s": -1.96, "quadrupole_coupling_mm_per_s": -0.28, "contact_hyperfine_field_T": null}}}, "ground_state": {"method": "r²SCAN", "program": "dft", "energy_above_hull_meV_per_atom": 29, "magnetic_order": "antiferromagnetic"}, "notes_on_the_results": {"notes": ["At Os, a coarser mesh of k-points changes the quadrupole coupling by 0.12 mm/s.", "So its gradient, in 10²¹ V/m², isn't given as a value: Vzz = −0.40 along c and η = 0.", "At Os the calculation gives a contact hyperfine field of zero.", "By Löwdin's projections in the DFT code, Os's d orbitals hold 7.02 electrons, and dxy + dx²−y² − (dxz + dyz)/2 − dz² is −0.03, with z along the axis of Vzz. These counts move charge from anions to cations, so they compare only between sites with like neighbours, and to about 0.03 electron. A positive imbalance makes Vzz more positive, but uneven p orbitals, which aren't counted, often outweigh it.", "The remaining notes are on the crystal's structure and ground state.", "The crystal's relaxation began in space group C2/m with 6 atoms in the primitive cell, and ended within 0.03 Å of the higher symmetry of space group R-3m.", "The crystal lies 29 meV per atom above another structure of this formula, one built by analogy with a form of Ta₂Mn₃Ru, in space group P6_3/mmc."]}, "run_times": {"this_property": ["r²SCAN single point with electric field gradients (12 atoms, 1,323 k-points, spin-polarised): 94 s on 16 vCPUs (Intel Xeon).", "r²SCAN single point with electric field gradients on a coarser k-mesh as a check (12 atoms, 500 k-points, spin-polarised): 60 s on 4 vCPUs (Intel Xeon).", "r²SCAN single point (12 atoms, 500 k-points, spin-polarised): 31 s on 16 vCPUs (Intel Xeon).", "Together these used 37 vCPU-minutes."]}}